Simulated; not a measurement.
{"formula": "Sc2FeSnC", "space_group": "P4/mmm", "property": "band gap", "method": {"name": "HSE06, without phonons or spin–orbit coupling", "program": "dft", "known_error": "In our tests HSE06 closed several narrow gaps, of up to 0.3 eV, and an optical one of 0.75 eV. A zero can also be false where the real crystal has a lower symmetry."}, "notes": ["The remaining notes are on the crystal's structure and ground state.", "r²SCAN puts the magnetic metals Cr, Fe and Co too low in energy beside many of their compounds, so one that has been made can seem unstable, most of all where that element is among its competing phases.", "r²SCAN can give a metal moments that are too large, or that the real one lacks, and can choose the wrong order."], "values": {"band_gap_eV": 0.0}, "structure": {"cell": {"a": 4.605, "c": 3.896}, "sites": [["Sc", "2e", 0, 0.5, 0.5], ["Fe", "1a", 0, 0, 0], ["Sn", "1c", 0.5, 0.5, 0], ["C", "1b", 0, 0, 0.5]], "relaxed_in": "r²SCAN", "starting_structure": "a calculated one from the Alexandria database"}, "ground_state": {"method": "r²SCAN", "program": "dft", "energy_above_hull_meV_per_atom": 60, "band_gap_eV": 0.0, "band_gap_with_spin_orbit_eV": 0.0, "magnetic_order": "antiferromagnetic"}, "run_times": {"this_property": ["HSE06 single point with band energies (10 atoms, 90 k-points, bands at 11 k-points, spin-polarised): 32 s on 16 vCPUs (AMD EPYC).", "HSE06 single point (10 atoms, 90 k-points, spin-polarised): 30 s on 16 vCPUs (AMD EPYC).", "Together these used 17 vCPU-minutes."]}}